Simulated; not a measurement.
{"formula": "MgCo3B2", "space_group": "P6/mmm", "property": "Bader charges", "method": {"name": "r²SCAN, with Bader's analysis of the density", "program": "our DFT code", "known_error": "In our tests on over 100 crystals, our DFT code's and VASP's mean charges of an element differed by 0.01 e in the median, and by about 0.3 e at most, in perchlorates, where our DFT code's match a calculation with all the electrons."}, "notes": ["A Bader charge is not an oxidation state: in a salt it's usually smaller, and in an alloy it also counts how the atoms share the space.", "Our own script averages the atoms' charges, and gives any maximum of the density on a bond between two like atoms of a non-metal or metalloid to those atoms.", "Electrons between the atoms, as in an electride, count as an atom's unless the density has a maximum there.", "The remaining notes are on the crystal's structure and ground state.", "r²SCAN puts the magnetic metals Cr, Fe and Co too low in energy beside many of their compounds, so one that has been made can seem unstable, most of all where that element is among its competing phases."], "caution": "The crystal's structure or ground state is in some doubt; see the notes after the results.", "values": {"mean_charges_e": {"Mg": 1.62, "Co": -0.29, "B": -0.37}, "mean_basin_volumes_Å3": {"Mg": 5.6, "Co": 12.6, "B": 8.1}}, "structure": {"cell": {"a": 5.042, "c": 2.702}, "sites": [["Mg", "1a", 0, 0, 0], ["Co", "3g", 0.5, 0, 0.5], ["B", "2c", "1/3", "2/3", 0]], "relaxed_in": "r²SCAN", "starting_structure": "a calculated one, made by putting other elements into a structure from the Materials Project or the Crystallography Open Database and relaxing it with the learned potential PET-OMat"}, "ground_state": {"method": "r²SCAN", "program": "our DFT code", "energy_above_hull_meV_per_atom": 24, "magnetic_order": "none"}, "notes_on_the_results": {"notes": ["The remaining notes are on the crystal's structure and ground state.", "Another structure of this formula, one built by analogy with a form of MgNi₃B₂, in space group P6_422, lies 16 meV per atom below the crystal."]}, "run_times": {"this_property": ["Our DFT code, r²SCAN single point with Bader charges (6 atoms, 1,800 k-points): 20 s on 4 vCPUs (AMD EPYC)."]}}